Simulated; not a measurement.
{"formula": "Gd3Au3Sb4", "space_group": "I-43d", "property": "Bader charges", "method": {"name": "r²SCAN+rVV10, with Bader's analysis of the density", "program": "our DFT code", "known_error": "In our tests on over 100 crystals, our DFT code's and VASP's mean charges of an element differed by 0.01 e in the median, and by about 0.3 e at most, in perchlorates, where our DFT code's match a calculation with all the electrons."}, "notes": ["A Bader charge is not an oxidation state: in a salt it's usually smaller, and in an alloy it also counts how the atoms share the space.", "Our own script averages the atoms' charges, and gives any maximum of the density on a bond between two like atoms of a non-metal or metalloid to those atoms.", "The values leave out spin–orbit coupling.", "The remaining notes are on the crystal's structure and ground state.", "Without spin–orbit coupling, a narrow gap in r²SCAN+rVV10 of a compound of Sb, Te, Hg or Tl can be too wide as well as too narrow.", "With spin–orbit coupling a gap in r²SCAN+rVV10 is usually too narrow, so it needn't be nearer the real one than the gap without.", "r²SCAN+rVV10 can choose the wrong magnetic order, or give one to a crystal that really has none."], "caution": "The crystal's structure or ground state is in some doubt; see the notes after the results.", "structure": {"cell": {"a": 9.905}, "sites": [["Gd", "12a", 0.375, 0, 0.25], ["Au", "12b", 0.875, 0, 0.25], ["Sb", "16c", 0.0871, 0.0871, 0.0871]], "relaxed_in": "r²SCAN+rVV10", "starting_structure": "a calculated one from the Materials Project"}, "values": {"mean_charges_e": {"Gd": 1.67, "Au": -1.13, "Sb": -0.41}, "mean_basin_volumes_Å3": {"Gd": 18.1, "Au": 24.6, "Sb": 28.7}}, "ground_state": {"method": "r²SCAN+rVV10", "program": "our DFT code", "energy_above_hull_meV_per_atom": 0, "magnetic_order": "antiferromagnetic"}, "notes_on_the_results": {"notes": ["The remaining notes are on the crystal's structure and ground state.", "The ground state's band edges weren't searched for again with spin–orbit coupling, so its gap with that may be too wide."]}, "run_times": {"this_property": ["Our DFT code, r²SCAN+rVV10 single point with Bader charges (40 atoms, 54 k-points, spin-polarised): 15 min on 16 vCPUs (AMD EPYC)."]}}